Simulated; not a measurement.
{"material": "amorphous SiO₂/largely crystalline HfO₂ with an oxide layer of 50% Ge and 50% Y", "family": "dipole layers between amorphous silica and largely crystalline hafnia", "design": {"dopant": "Y", "codopant": "Ge", "share": 50}, "added_cations_1e14_per_cm2": {"Ge": 3.63, "Y": 3.63}, "method": "Learned potentials made this structure. NEP89 quenched the two films, and PET-MAD relaxed them, and then, with every mass set to 25 u, melted the middle of the stack at 5000 K, held it at 3200 K for 4.5 ps, cooled it to 1400 K in 9 ps and then to 100 K, and relaxed it. r²SCAN at 500 eV (PAW, Γ point, dipole correction) then relaxed it for up to 12 steps, towards 0.12 eV/Å. Atoms tagged 0 stayed where the potentials put them, and those tagged 2 moved as one body. The undoped stacks' and crystalline oxides' values were calculated beforehand in the DFT code, with the same PAW files. A threshold shift is the vacuum step of a blank, which is the same stack with a layer of HfO₂, less this stack's.", "check_against_measurements": "This method missed its check: for six elements, differences between mean shifts were 0.32 V off, where 0.25 was allowed and predicting no change gives 0.44. That supports a large change's direction, and not its size. The other quantities are unchecked. No measured shift was compared for Ge. Measured with Y alone, in other stacks: −0.14 V for 0.1 nm of its oxide, and −0.22 V for 0.7 nm (Zheng et al., IEEE Transactions on Electron Devices, 2022).", "limits": "There is no silicon channel, gate metal or fixed charge, and the layer was put at the interface by hand. The potentials have no explicit long-range electrostatics. PET-MAD's energies favour large dipoles more than r²SCAN's do, so it probably exaggerates differences between layers. The slab's free faces can set its gap. The melt's height is fixed by an assumed volume for each oxide, which the added thickness mostly repeats.", "note": "This is one small glass. Its step scatters from glass to glass by 0.6 to 1.2 V, depending on the layer, so only the mean of many is a prediction. A state's shares are as the DFT code divides it among the atoms, and another division would give other shares.", "zero_of_the_shifts": "The blank only adds HfO₂ to HfO₂, which should shift nothing, yet its vacuum step lies 0.26 ± 0.05 V from that of the stack with no layer, for an unknown cause. So the zero of these shifts is unsure by about that much, and those from the blank were mostly more negative than the measured ones. This layer's mean shift is negative from the blank and positive from the stack with no layer, so the calculation doesn't show which way it moves a threshold.", "threshold_shift_of_all_cells_V": {"mean": -0.162, "standard_error": 0.073, "cells": 127, "mean_from_the_stack_with_no_layer": 0.098}, "r2SCAN": {"vacuum_step_hafnia_less_silica_eV": -0.005, "slab_gap_eV": 3.574, "highest_filled_state_shares": {"O": 0.95, "Si": 0.0, "Hf": 0.05, "Ge": 0.0, "Y": 0.0}, "lowest_empty_state_shares": {"O": 0.63, "Si": 0.17, "Hf": 0.05, "Ge": 0.11, "Y": 0.04}, "threshold_shift_V": -0.97, "largest_force_left_eV_per_angstrom": 0.062, "dopants": {"Ge": {"effective_coordination_number": 4.41, "oxygen_bond_angstrom": 1.786, "share_of_its_oxygens_on_Si": 0.19, "share_of_its_oxygens_on_Hf": 0.69}, "Y": {"effective_coordination_number": 4.53, "oxygen_bond_angstrom": 2.228, "share_of_its_oxygens_on_Si": 0.38, "share_of_its_oxygens_on_Hf": 0.62}}, "Si_O_Si_bridges": 43, "oxygens_on_one_Si": 10, "O_O_bonds": 0}, "structure_from_the_learned_potentials": {"cell_angstrom": [10.5, 10.5, 29.0], "elements": "O O O O O O Si O Si Si Si O O O O O Si Si Si O O O O O O Si Si Si O O O Si O O O O Si O O O O Si O O O O Si Si O O Si Si O O Si O O O O O Si Si Si Si O O O Si O O O Si O O Hf O O Hf O Hf O O O Hf O Hf O O O O Hf O Hf Hf Hf Hf O O O O O O Hf O O O Hf O Hf O O O O Hf O O Hf Hf O O O Hf O O Hf O Hf O O O Hf Hf O O O Hf Hf O O O O Hf O O Ge O O Y O Y O O O O Y O O Ge Y O O Ge Ge O O O", "tags": "1011100110110100010100100110001000010111100100001000111100111110010101012111221222212211122121112112112221111211222212122112211221112212211122211111111111111111111111", "positions_angstrom": [[8.107, 2.428, 9.966], [5.072, 6.774, 6.316], [4.632, 6.786, 9.983], [7.609, 2.944, 15.078], [0.372, 9.083, 12.285], [7.881, 7.636, 5.979], [1.552, 8.604, 6.322], [6.126, 8.65, 10.638], [3.255, 5.783, 9.533], [4.148, 9.952, 6.154], [7.051, 9.98, 10.808], [3.423, 4.514, 10.504], [2.979, 3.093, 6.224], [6.009, 3.706, 10.7], [3.766, 5.393, 8.046], [9.77, 1.144, 8.411], [4.413, 2.364, 6.455], [4.252, 0.279, 14.444], [8.202, 1.289, 8.815], [1.665, 6.289, 9.556], [1.189, 4.68, 7.805], [5.832, 3.13, 6.147], [4.165, 2.449, 11.921], [2.469, 7.542, 7.186], [9.342, 5.638, 5.258], [0.37, 7.506, 12.582], [4.41, 0.891, 11.593], [9.357, 4.074, 5.705], [6.7, 7.83, 8.171], [0.802, 9.751, 7.185], [9.921, 6.803, 11.433], [0.252, 5.694, 8.666], [4.373, 0.968, 5.607], [9.897, 6.681, 7.666], [2.63, 5.498, 5.723], [8.344, 4.552, 11.683], [3.447, 0.871, 8.608], [6.018, 0.505, 11.56], [0.386, 10.025, 9.894], [4.839, 5.025, 12.652], [7.434, 6.463, 10.218], [7.42, 2.819, 6.427], [1.883, 1.278, 8.425], [1.801, 5.422, 14.999], [0.444, 3.66, 5.617], [4.423, 2.023, 8.043], [1.805, 4.212, 6.349], [0.62, 0.262, 8.424], [4.248, 3.405, 17.869], [3.784, 10.035, 7.747], [9.432, 7.019, 6.126], [6.34, 7.835, 6.593], [3.814, 0.038, 12.859], [9.677, 5.059, 9.631], [6.201, 7.359, 9.653], [1.977, 7.164, 12.942], [8.34, 2.939, 5.019], [7.462, 1.465, 7.36], [3.936, 7.143, 14.678], [3.742, 0.527, 10.171], [4.6, 3.964, 11.502], [8.817, 5.805, 10.791], [2.339, 6.906, 14.585], [3.541, 6.37, 6.771], [8.438, 3.956, 7.103], [7.399, 10.488, 9.32], [2.795, 9.296, 5.449], [7.472, 3.265, 11.206], [5.598, 9.187, 6.029], [8.524, 9.779, 11.449], [0.24, 7.899, 5.582], [10.142, 10.182, 11.355], [7.708, 3.027, 21.963], [7.938, 0.493, 14.26], [10.003, 5.276, 18.59], [5.066, 1.74, 14.435], [7.708, 10.028, 21.964], [3.87, 1.274, 22.46], [0.245, 0.733, 14.887], [1.204, 6.523, 23.555], [7.752, 1.276, 23.92], [10.236, 6.525, 22.161], [10.236, 3.024, 22.163], [0.692, 2.157, 18.944], [2.499, 4.773, 23.931], [1.205, 3.023, 23.556], [7.765, 10.016, 18.476], [10.445, 8.969, 17.406], [9.15, 1.252, 20.291], [7.752, 4.775, 23.918], [6.459, 3.022, 23.55], [2.939, 6.631, 17.767], [9.122, 4.774, 22.448], [10.069, 5.468, 15.115], [9.638, 1.853, 13.787], [6.373, 9.999, 19.773], [0.058, 1.273, 23.976], [8.899, 4.993, 20.347], [8.15, 6.446, 18.286], [5.312, 1.272, 23.981], [6.695, 7.776, 13.204], [10.139, 3.718, 14.144], [1.205, 10.022, 23.556], [0.058, 4.774, 23.977], [2.458, 6.526, 21.974], [3.759, 4.784, 20.332], [7.905, 2.872, 19.832], [1.392, 4.359, 18.842], [1.136, 0.228, 16.543], [10.234, 10.023, 22.165], [9.054, 8.359, 20.347], [7.115, 2.62, 17.948], [4.983, 10.023, 22.168], [6.459, 6.522, 23.549], [2.499, 1.276, 23.932], [5.312, 8.272, 23.981], [2.608, 6.362, 19.816], [9.122, 1.274, 22.448], [1.084, 0.283, 19.68], [2.457, 3.028, 21.973], [7.709, 6.527, 21.963], [4.792, 3.07, 19.656], [0.332, 6.174, 16.908], [2.5, 8.275, 23.93], [3.871, 8.273, 22.458], [3.656, 1.391, 20.287], [7.16, 6.353, 20.054], [5.312, 4.773, 23.981], [7.751, 8.274, 23.918], [6.285, 1.599, 20.096], [2.96, 10.053, 19.717], [9.605, 9.858, 19.16], [0.058, 8.272, 23.978], [4.983, 3.023, 22.168], [4.741, 9.967, 18.616], [6.459, 10.022, 23.55], [9.122, 8.273, 22.448], [0.772, 6.979, 19.203], [2.342, 9.266, 17.849], [3.385, 8.16, 20.318], [4.983, 6.522, 22.166], [3.87, 4.773, 22.46], [2.457, 10.029, 21.974], [6.376, 4.462, 19.895], [6.756, 1.776, 14.095], [1.821, 2.08, 17.277], [10.181, 7.073, 13.944], [7.416, 8.781, 14.792], [5.351, 9.703, 14.928], [2.61, 4.296, 16.988], [8.358, 6.744, 15.458], [6.158, 8.003, 20.036], [6.26, 7.907, 16.638], [7.527, 2.393, 12.594], [4.175, 8.668, 16.629], [1.822, 8.05, 15.676], [9.599, 3.296, 18.77], [7.491, 3.664, 16.668], [4.848, 7.156, 12.687], [10.148, 0.953, 17.711], [10.245, 1.151, 12.024], [1.242, 7.686, 17.449], [7.247, 6.502, 16.757], [3.078, 0.143, 15.524], [9.064, 4.489, 16.7], [6.34, 5.011, 16.623]]}, "structure_after_r2SCAN": {"cell_angstrom": [10.5, 10.5, 29.0], "elements": "O O O O O O Si O Si Si Si O O O O O Si Si Si O O O O O O Si Si Si O O O Si O O O O Si O O O O Si O O O O Si Si O O Si Si O O Si O O O O O Si Si Si Si O O O Si O O O Si O O Hf O O Hf O Hf O O O Hf O Hf O O O O Hf O Hf Hf Hf Hf O O O O O O Hf O O O Hf O Hf O O O O Hf O O Hf Hf O O O Hf O O Hf O Hf O O O Hf Hf O O O Hf Hf O O O O Hf O O Ge O O Y O Y O O O O Y O O Ge Y O O Ge Ge O O O", "tags": "1011100110110100010100100110001000010111100100001000111100111110010101012111221222212211122121112112112221111211222212122112211221112212211122211111111111111111111111", "positions_angstrom": [[8.092, 2.421, 9.96], [5.072, 6.774, 6.316], [4.609, 6.74, 9.987], [7.784, 2.281, 15.116], [0.352, 8.965, 12.255], [7.881, 7.636, 5.979], [1.552, 8.604, 6.322], [6.112, 8.615, 10.609], [3.249, 5.735, 9.543], [4.148, 9.952, 6.154], [7.043, 9.932, 10.774], [3.407, 4.409, 10.435], [2.979, 3.093, 6.224], [5.951, 3.586, 10.756], [3.766, 5.393, 8.046], [9.77, 1.144, 8.411], [4.413, 2.364, 6.455], [4.235, -0.029, 14.398], [8.202, 1.289, 8.815], [1.664, 6.268, 9.556], [1.189, 4.68, 7.805], [5.832, 3.13, 6.147], [4.081, 2.337, 11.946], [2.469, 7.542, 7.186], [9.342, 5.638, 5.258], [0.286, 7.398, 12.604], [4.376, 0.79, 11.602], [9.357, 4.074, 5.705], [6.7, 7.83, 8.171], [0.802, 9.751, 7.185], [9.849, 6.737, 11.422], [0.252, 5.694, 8.666], [4.373, 0.968, 5.607], [9.897, 6.681, 7.666], [2.63, 5.498, 5.723], [8.29, 4.491, 11.667], [3.447, 0.871, 8.608], [6.004, 0.435, 11.574], [0.401, 9.968, 9.857], [4.683, 4.931, 12.648], [7.396, 6.381, 10.159], [7.42, 2.819, 6.427], [1.883, 1.278, 8.425], [1.689, 5.204, 14.955], [0.444, 3.66, 5.617], [4.423, 2.023, 8.043], [1.805, 4.212, 6.349], [0.62, 0.262, 8.424], [4.119, 3.132, 17.852], [3.784, 10.035, 7.747], [9.432, 7.019, 6.126], [6.34, 7.835, 6.593], [3.776, -0.155, 12.795], [9.663, 5.031, 9.6], [6.179, 7.316, 9.649], [1.87, 6.995, 12.948], [8.34, 2.939, 5.019], [7.462, 1.465, 7.36], [3.828, 6.905, 14.69], [3.751, 0.475, 10.148], [4.519, 3.852, 11.514], [8.768, 5.734, 10.768], [2.236, 6.684, 14.575], [3.541, 6.37, 6.771], [8.438, 3.956, 7.103], [7.359, 10.506, 9.302], [2.795, 9.296, 5.449], [7.434, 3.184, 11.237], [5.598, 9.187, 6.029], [8.53, 9.644, 11.326], [0.24, 7.899, 5.582], [10.138, 10.07, 11.32], [7.519, 2.678, 21.928], [7.921, 0.054, 13.959], [9.874, 4.94, 18.545], [5.116, 1.398, 14.39], [7.519, 9.679, 21.929], [3.68, 0.924, 22.426], [0.224, 0.494, 14.864], [1.015, 6.174, 23.521], [7.563, 0.926, 23.886], [10.047, 6.176, 22.127], [10.046, 2.675, 22.129], [0.544, 1.804, 18.908], [2.31, 4.424, 23.897], [1.016, 2.674, 23.521], [7.634, 9.686, 18.436], [10.336, 8.649, 17.398], [8.992, 0.894, 20.251], [7.562, 4.426, 23.884], [6.27, 2.673, 23.516], [2.792, 6.341, 17.734], [8.933, 4.425, 22.413], [9.993, 5.248, 15.059], [9.615, 1.636, 13.804], [6.267, 9.658, 19.763], [-0.131, 0.924, 23.942], [8.764, 4.675, 20.299], [7.961, 5.992, 18.179], [5.123, 0.923, 23.947], [6.714, 7.46, 13.097], [10.096, 3.502, 14.084], [1.016, 9.673, 23.522], [-0.132, 4.425, 23.943], [2.269, 6.177, 21.94], [3.586, 4.444, 20.307], [7.758, 2.536, 19.791], [1.258, 4.024, 18.781], [1.054, -0.103, 16.529], [10.045, 9.674, 22.13], [8.846, 7.989, 20.284], [7.051, 2.293, 17.892], [4.794, 9.674, 22.134], [6.269, 6.173, 23.515], [2.31, 0.927, 23.898], [5.122, 7.923, 23.946], [2.449, 6.026, 19.792], [8.933, 0.924, 22.414], [0.934, -0.072, 19.643], [2.268, 2.678, 21.938], [7.52, 6.178, 21.928], [4.633, 2.751, 19.645], [0.193, 5.905, 16.873], [2.31, 7.926, 23.895], [3.682, 7.924, 22.424], [3.488, 1.067, 20.243], [7.031, 6.022, 19.999], [5.122, 4.424, 23.946], [7.562, 7.925, 23.883], [6.131, 1.272, 20.025], [2.826, 9.718, 19.692], [9.466, 9.505, 19.142], [-0.132, 7.923, 23.943], [4.794, 2.674, 22.134], [4.626, 9.616, 18.609], [6.27, 9.673, 23.516], [8.933, 7.924, 22.413], [0.62, 6.64, 19.185], [2.242, 8.969, 17.818], [3.221, 7.82, 20.288], [4.794, 6.173, 22.132], [3.68, 4.424, 22.425], [2.268, 9.68, 21.939], [6.23, 4.125, 19.858], [6.785, 1.369, 13.967], [1.725, 1.726, 17.266], [10.055, 6.964, 13.949], [7.417, 8.412, 14.719], [5.295, 9.318, 14.779], [2.475, 3.947, 16.951], [8.236, 6.359, 15.379], [6.011, 7.652, 19.97], [6.123, 7.481, 16.526], [7.513, 2.296, 12.605], [4.099, 8.379, 16.623], [1.696, 7.808, 15.662], [9.47, 2.961, 18.758], [7.54, 3.237, 16.579], [4.78, 7.054, 12.745], [10.029, 0.619, 17.658], [10.21, 1.026, 11.994], [1.14, 7.373, 17.433], [7.086, 6.061, 16.638], [3.069, -0.16, 15.486], [9.08, 4.114, 16.614], [6.333, 4.512, 16.316]]}, "run_times": ["melt and quench of 2 cells with the learned potential PET-MAD, 64 runs (166 atoms): 2,985 to 5,822 s each on 4 vCPUs (AMD EPYC, Intel Xeon).", "r²SCAN relaxation, 128 runs (166 atoms): 103 to 894 s each on 16 vCPUs (AMD EPYC, Intel Xeon).", "HSE06 single point, 4 runs (166 atoms): 470 to 863 s each on 16 vCPUs (AMD EPYC, Intel Xeon)."]}